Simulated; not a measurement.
{"title": "HF breaking the last Si–O back bond of (*O)SiF₃, with a neighbouring group of the surface as the proton's relay, on amorphous SiO₂ with 1.4 free OH per nm² (after 2 HF), at site 1", "sort": "cleavage of the last back bond", "process": "chemical etching, by neutral molecules or atoms in a vacuum, with no ions, light or solvent", "equation": "(*O)SiF₃ + HF(g) → *OH + SiF₄(g)", "notation": "A star marks an atom that is bound to the rest of the solid, a dot a dangling bond, and (g) one molecule or atom in the gas.", "surface": "amorphous SiO₂ with 1.4 free OH per nm². On the reacting Si atom, F took the place of OH. The surface had already been through (*O)₃SiF + HF(g) → (*O)₂SiF₂ + *OH. Then came (*O)₂SiF₂ + HF(g) → (*O)SiF₃ + *OH. Each earlier step gave the lowest such product that a search found, whatever its barrier. The values are those of this slab's site 1 alone, and a glass's other sites can differ widely, even with the same formula.", "molecules": ["HF, hydrogen fluoride"], "series": [{"series": "A molecule breaks one of a surface atom's bonds (the etchant: HF; the surface: amorphous SiO₂ with 1.4 free OH per nm²; the site: 1; the bond: to *O (a back bond); the atom's end groups: F₃; the atom's bonds to the solid: 1; the earlier steps: 2 × HF)", "what_changes": "the proton's relay", "here": "a group of the surface"}, {"series": "A molecule breaks one of a surface atom's bonds (the etchant: HF; the proton's relay: a group of the surface; the atom's end groups: F₃; the atom's bonds to the solid: 1; the earlier steps: 2 × HF; the kind of bond: one to the solid)", "what_changes": "the surface and its site", "here": "amorphous SiO₂ with 1.4 free OH per nm²; site 1; (*O)SiF₃; bond to *O (a back bond)"}, {"series": "A molecule breaks one of a surface atom's bonds (the etchant: HF; the proton's relay: a group of the surface; the surface: amorphous SiO₂ with 1.4 free OH per nm²; the site: 1; the atom's end groups at first: F; the kind of bond: one to the solid; the earlier steps' gas: HF)", "what_changes": "the number of earlier steps on that atom", "here": "2, (*O)SiF₃, bond to *O (a back bond)"}], "method": {"slab": "The slab was cut from a glass that the learned potential PET-MAD-S 1.6 quenched from the melt, and that r²SCAN+rVV10 relaxed to zero stress. Its lower part is held, and the cut bonds there are capped with H or OH. That potential chose which silanols to condense, and annealed the top, and r²SCAN+rVV10 then chose among several forms. For this record DFT relaxed all but the 34 held atoms of the slab's 98 (Si₂₉H₉O₅₇F₃), in a periodic cell of 12.05 by 12.04 Å at 91° (1.45 nm²) that is 27.5 Å high. The cell's sides and the held atoms' places were set beforehand, with our DFT code, another plane-wave PAW code.", "dft": "Plane-wave PAW DFT in VASP 6.6.1, with a cutoff of 500 eV, the Γ point alone, Gaussian smearing of 0.01 eV and a dipole correction. Each gas is one molecule in a box, at the same cutoff. The PAW datasets are VASP's F_GW_new, H_GW, O_GW_new and Si, whose projectors are applied in real space on slabs. Structures were converged on r²SCAN+rVV10's own forces, to 0.03 eV/Å unless a doubt says otherwise, by our optimiser, in which a learned potential only chooses the next point. A few later relaxations took BFGS steps instead. Each energy is then a single point from a fresh start, with its total moment held at a whole number. Where a closed shell on a slab had orbitals that polarise easily, or a narrow gap, a start with opposed moments was tried too, and a triplet if that won, if the gap was narrow or, in r²SCAN+rVV10, if one atom had filled and empty levels close together. A molecule with a small gap was tried at other total moments. Other methods began from r²SCAN+rVV10's moments, and on a slab kept an open shell's total. The lowest state is given, and that search can miss a lower one. The values in HSE06-D3(BJ), rev-vdW-DF2 and RPBE are such single points on r²SCAN+rVV10's structures, and not those methods' own minima or saddles. RPBE has no dispersion term, so can put a state that dispersion binds, as it does a large adsorbed molecule, far too high. Short launches in RPBE start each run, seed its spins, and print the charges of r²SCAN+rVV10's orbitals, which they then hold still. Their energies and forces, of which VASP can warn, aren't used. HSE06's exact exchange is on VASP's coarser grid (PRECFOCK = Fast), which by an estimate puts about 1% of such cases off by 0.02 to 0.05 eV, or over 10% of a small value.", "search": "Paths were searched with the potential PET-MAD (PET-MAD-S 1.6, learned from r²SCAN without spin), with D3(BJ) added. From 1 choice of reacting atoms it relaxed 166 poses with the bonds half made, tried to climb from 16 of them to saddles, and drove the bonds from 16 other starts, and found 3 paths, repeats included. 3 of the lowest paths were then tried in DFT. The record gives one that runs downhill from the gas if there is one, and otherwise the lowest, preferring those without side reactions. Each saddle has a negative curvature in DFT, and was followed down on both sides. A lower path, or another reaction altogether, may exist. Any barrier between the gas and the path's start wasn't searched for in DFT. Beside those counts, a second search from 32 new starts, with another learned potential, offered DFT two further paths. The path that is given came from it. The lowest product was also sought by a second search, from new starts. Paths were only sought at the bonds that have a relay nearby, but products at any of the site's like bonds. DFT also relaxed an adsorbed form that was built from a like step's. That gave the adsorbed complex.", "clusters": "A value “on a cluster” is the slab's in HSE06-D3(BJ), plus the named method's less HSE06-D3(BJ)'s on H4F4O4Si2, which is cut from each structure around the reacting atoms, with H on its 2 cut bonds. A gas is its own cluster. Those runs are PySCF's, all-electron and scalar-relativistic (X2C), with density fitting and no counterpoise correction. The functionals are in x2c-TZVPPall with added diffuse functions, and the VV10 and rVV10 terms are evaluated on densities that were converged without them. CCSD(T) is on restricted Hartree–Fock orbitals in x2c-TZVPPall, with a frozen core, and without the empty natural orbitals that MP2 and HSE06 hardly fill. MP2 adds those orbitals and the step to x2c-QZVPPall with diffuse functions, without extrapolating. Whatever the cluster leaves out, such as most of a molecule's binding by dispersion, stays the hybrid's. In six steps of deposition, ωB97M-V's values on a cluster lay a mean 0.07 eV (6%) from its values on the whole slab in our DFT code, mostly binding more, and 0.19 eV (25%) for one adsorption.", "zero_point_terms": "They are harmonic, from the vibrations of 10 atoms at and around the reacting bonds, with all the others held. DFT's are from central differences of 0.03 Å, which soften the turning of an X–H, so that a free H₂'s or HF's reads up to about 200i cm⁻¹. "}, "known_errors": ["Where 17 saddles from the same search were set against experiments, mostly for small molecules on silicon and metals, r²SCAN+rVV10's energy from the gas was off by 0.38 eV on average (70% of their mean size), and too low in 16. Against seven measured activation energies of eliminations from silanes, halodisilanes and germanes in the gas, r²SCAN+rVV10 with zero-point terms was off by 0.18 eV on average (8%), and missed our mark on the changes between like reactions (0.28 eV off, or about 100% of their mean size). On those molecules ωB97M-V (7%) and CCSD(T) (5%) met our marks. The highest step of one atom's removal didn't predict the measured activation energies of eight whole etches of Si and SiO₂, and missed our mark. Three of those, all by halogens or their atoms, had a stage for which no path to a stable product was found, and the other five were off by 0.8 eV on average (about 80%). These checks, and any counts of repeated searches, are from calculations in our DFT code, another code. The quickest 26 of 28 steps that were searched afresh in both codes had the same sort of outcome, though in one a search found only a part of the path. Their r²SCAN+rVV10 barriers and other energies differed by a mean 0.018 eV (under 2%), and by at most 0.05 eV but for two reaction energies (0.13 and 0.28 eV), whose searches probably found different products. The other 2 weren't compared.", "In a random 44 steps with a whole barrier, a harder search from another seed moved that by a mean 0.04 eV (3%), and lowered no highest saddle by over 0.05 eV, but in two it found only a barrier 0.3 or 0.5 eV (5 or 48%) higher. Of eight with a partial or stray path, it lowered one by 1.05 eV (75% of those barriers' mean). Of 11 with no barrier, it gave a saddle in one. ", "Energies are electronic ones, extrapolated to no smearing, with no zero-point, thermal or entropy terms and no spin–orbit coupling. They hold for this slab and coverage, and the slab's size wasn't varied for this case.", "A surface that earlier steps prepared may not be in its lowest form. "], "doubts": ["This is one patch of 1.5 nm² of one glass, whose sites differ from each other and from other patches'. It has strained small rings, and hollows about 5 Å deep. Its two silanols are a vicinal pair, with no hydrogen bond. One top Si is strongly flattened, and may be unusually reactive.", "Some of these results are doubtful; see the notes after them."], "reacting_bonds": {"mechanism_searched": "The reacting Si atom gains F, and the O atom from which it parts gains H. The proton goes by way of a neighbouring group of the surface, which takes it and gives up one of its own.", "site_and_mechanism": "by a relay", "bonds_to_form": ["Si79–F99", "O91–H100", "O70–H92"], "bonds_to_break": ["F99–H100", "O91–H92", "Si79–O70"]}, "outcome": "One saddle was found on the path.", "values": [{"quantity": "barrier, for a later part of the step", "definition": "The energy of the saddle less that of the adsorbed complex. The path itself starts 1.04 eV above the latter, and no barrier between those two was calculated.", "eV": {"r²SCAN+rVV10": 1.84, "CCSD(T) on a cluster": null, "HSE06-D3(BJ)": 1.89, "rev-vdW-DF2": 1.75, "RPBE": 1.72, "ωB97M-V on a cluster": null}, "agreement": "The slab's 3 methods with dispersion span 0.14 eV, or 8% of r²SCAN+rVV10's value.", "zero_point_term_to_add_eV": {"r²SCAN+rVV10": -0.05}}, {"quantity": "saddle's energy from the gas, for a later part of the step", "definition": "The energy of the saddle less that of the reactants apart. It's negative where the saddle lies below the gas's level.", "eV": {"r²SCAN+rVV10": 1.28, "CCSD(T) on a cluster": 1.61, "HSE06-D3(BJ)": 1.44, "rev-vdW-DF2": 1.27, "RPBE": 1.6, "ωB97M-V on a cluster": 1.45}, "agreement": "The slab's 3 methods with dispersion agree on the sign, and span 0.17 eV, or 13% of r²SCAN+rVV10's value. RPBE, without dispersion, has the same sign as r²SCAN+rVV10.", "zero_point_term_to_add_eV": {"r²SCAN+rVV10": 0.01}}, {"quantity": "reverse barrier, for a part of the step", "definition": "The energy of the saddle less that of the path's end.", "eV": {"r²SCAN+rVV10": 1.81, "CCSD(T) on a cluster": 2.03, "HSE06-D3(BJ)": 1.84, "rev-vdW-DF2": 1.68, "RPBE": 1.75, "ωB97M-V on a cluster": 1.89}, "agreement": "The slab's 3 methods with dispersion span 0.16 eV, or 9% of r²SCAN+rVV10's value.", "zero_point_term_to_add_eV": {"r²SCAN+rVV10": -0.07}}, {"quantity": "adsorption energy", "definition": "The energy of the adsorbed complex less that of the reactants apart. It's negative where the gas binds, before it reacts. Only places near the reacting sites were searched.", "eV": {"r²SCAN+rVV10": -0.56, "CCSD(T) on a cluster": null, "HSE06-D3(BJ)": -0.45, "rev-vdW-DF2": -0.48, "RPBE": -0.13, "ωB97M-V on a cluster": null}, "agreement": "The slab's 3 methods with dispersion agree on the sign, and span 0.11 eV, or 20% of r²SCAN+rVV10's value. RPBE, without dispersion, has the same sign as r²SCAN+rVV10.", "zero_point_term_to_add_eV": {"r²SCAN+rVV10": 0.06}}, {"quantity": "reaction energy", "definition": "The energy of the products apart less that of the reactants apart. It's negative where the step releases energy. The surface after was relaxed from this path's end, and may not be in its lowest form.", "eV": {"r²SCAN+rVV10": 0.05, "CCSD(T) on a cluster": 0.09, "HSE06-D3(BJ)": 0.11, "rev-vdW-DF2": 0.04, "RPBE": -0.33, "ωB97M-V on a cluster": 0.1}, "agreement": "The slab's 3 methods with dispersion agree on the sign, and span 0.07 eV. RPBE, without dispersion, has the opposite sign to r²SCAN+rVV10.", "zero_point_term_to_add_eV": {"r²SCAN+rVV10": 0.06}}, {"quantity": "reaction energy before anything leaves", "definition": "The energy of the path's end less that of the reactants apart.", "eV": {"r²SCAN+rVV10": -0.53, "CCSD(T) on a cluster": -0.42, "HSE06-D3(BJ)": -0.4, "rev-vdW-DF2": -0.41, "RPBE": -0.15, "ωB97M-V on a cluster": -0.44}, "agreement": "The slab's 3 methods with dispersion agree on the sign, and span 0.13 eV, or 25% of r²SCAN+rVV10's value. RPBE, without dispersion, has the same sign as r²SCAN+rVV10.", "zero_point_term_to_add_eV": {"r²SCAN+rVV10": 0.09}}, {"quantity": "desorption energy of what leaves", "definition": "The energy of the products apart less that of the path's end. It includes the surface's relaxation afterwards, and no barrier to it was searched for.", "eV": {"r²SCAN+rVV10": 0.58, "CCSD(T) on a cluster": 0.51, "HSE06-D3(BJ)": 0.52, "rev-vdW-DF2": 0.44, "RPBE": -0.18, "ωB97M-V on a cluster": 0.54}, "agreement": "The slab's 3 methods with dispersion agree on the sign, and span 0.14 eV, or 24% of r²SCAN+rVV10's value. RPBE, without dispersion, has the opposite sign to r²SCAN+rVV10.", "zero_point_term_to_add_eV": {"r²SCAN+rVV10": -0.03}}], "notes": ["A separate search over sites and conformers found no product of this equation alone that lies more than 0.05 eV below this path's.", "No rate is given, since the barrier or the vibrations that were calculated don't support one.", "CCSD(T) on a cluster gave no energy for the adsorbed complex. That calculation wasn't run.", "ωB97M-V on a cluster gave no energy for the adsorbed complex. That calculation wasn't run."], "states": {"about": "All of these are r²SCAN+rVV10's, unless a key names another method. An atom's number is its place in the cell, and a bonded neighbour is any atom within about 1.3 times the sum of the covalent radii, which at a saddle can be a mere contact. Energies count from the surface before the step, with any arriving gas far away. An imaginary wavenumber is from DFT's curvature along a direction that the optimiser's model gave, so its size is roughly a lower limit. Stiff vibrations are the harmonic ones above 1300 cm⁻¹, of the atoms around the reacting bonds alone. A slab's gap and edges are those of the whole thin slab at its k-points, surface states and underside included, so they aren't the material's own. Where a molecule has no bound empty level, its LUMO is a state of its box. The dipole is the whole cell's, and is positive where its positive end is on top. Bader's charges are from VASP's smooth valence density, in basins that critic2 found, and in tests lay up to 0.23 e from those of our DFT code (about 6% of Si's, and 10% of H's). ", "in_order": [{"state": "the surface before the step", "is": "a minimum", "lengths_Å": {"O70–H92": 3.35, "O91–H92": 0.96, "Si79–O70": 1.59}, "stiff_vibrations_per_cm": [3772], "bonded_neighbours_Å": {"O70": "Si79 1.59, Si72 1.63", "Si79": "F97 1.56, F94 1.57, F95 1.58, O70 1.59", "O91": "H92 0.96, Si72 1.61", "H92": "O91 0.96"}, "bader_charges_e": {"O70": -1.61, "Si79": 3.28, "O91": -1.47, "H92": 0.67}, "gap_eV": {"r²SCAN+rVV10": 5.65, "HSE06-D3(BJ)": 6.79}, "band_edges_from_the_vacuum_eV": {"r²SCAN+rVV10": {"highest_filled": -7.97, "lowest_empty": -2.32}, "HSE06-D3(BJ)": {"highest_filled": -8.91, "lowest_empty": -2.13}}, "dipole_e_Å": -0.83, "angles_deg": {"Si79–O70–Si72": 144}}, {"state": "the arriving gas", "is": "a molecule of HF", "lengths_Å": {"F99–H100": 0.92}, "stiff_vibrations_per_cm": [4055], "bonded_neighbours_Å": {"F99": "H100 0.92", "H100": "F99 0.92"}, "bader_charges_e": {"F99": -0.77, "H100": 0.77}, "homo_lumo_gap_eV": {"r²SCAN+rVV10": 9.72, "HSE06-D3(BJ)": 10.73}}, {"state": "the adsorbed complex", "is": "a minimum off the path, the lowest that was found with the gas whole, which may lie at another site", "energy_eV": -0.56, "lengths_Å": {"F99–H100": 0.95, "F99–H98": 1.94, "H100–O78": 1.93}, "stiff_vibrations_per_cm": [3583, 3775], "bonded_neighbours_Å": {"O78": "Si74 1.63, Si71 1.72", "H98": "O68 0.97", "F99": "H100 0.95", "H100": "F99 0.95"}, "bader_charges_e": {"O78": -1.61, "H98": 0.7, "F99": -0.82, "H100": 0.79, "sum over the atoms from the gas": -0.03}, "gap_eV": {"r²SCAN+rVV10": 5.94, "HSE06-D3(BJ)": 7.07}, "dipole_e_Å": -0.81}, {"state": "the path's start", "is": "a minimum", "energy_eV": 0.48, "lengths_Å": {"Si79–F99": 1.68, "O91–H100": 0.97, "O70–H92": 2.44, "F99–H100": 3.08, "O91–H92": 1.02, "Si79–O70": 1.74}}, {"state": "the saddle", "is": "a saddle", "energy_eV": 1.28, "lengths_Å": {"Si79–F99": 1.59, "O91–H100": 0.97, "O70–H92": 1.36, "F99–H100": 4.51, "O91–H92": 1.18, "Si79–O70": 1.87}, "angles_deg": {"H100–F99–Si79": 88, "O70–Si79–F99": 86, "F99–H100–O91": 39, "H92–O91–H100": 117, "O91–H92–O70": 125, "Si79–O70–H92": 132}, "imaginary_wavenumber_per_cm": 1248, "stiff_vibrations_per_cm": [2037, 3752], "bonded_neighbours_Å": {"O70": "Si72 1.61, Si79 1.87", "Si79": "F97 1.59, F99 1.59, F95 1.62, F94 1.65, O70 1.87", "O91": "H100 0.97, H92 1.18, Si72 1.76", "H92": "O91 1.18, Si72 1.84", "F99": "Si79 1.59", "H100": "O91 0.97"}, "bader_charges_e": {"O70": -1.52, "Si79": 3.3, "O91": -1.38, "H92": 0.65, "F99": -0.83, "H100": 0.68}, "gap_eV": {"r²SCAN+rVV10": 5.59, "HSE06-D3(BJ)": 6.7}, "dipole_e_Å": -0.89, "other_bonds_since_the_reactants": "Si72–H92 formed"}, {"state": "the path's end", "is": "a minimum", "energy_eV": -0.53, "lengths_Å": {"Si79–F99": 1.56, "O91–H100": 0.96, "O70–H92": 0.96, "F99–H100": 5.39, "O91–H92": 3.11, "Si79–O70": 2.91}, "stiff_vibrations_per_cm": [3748, 3837], "bonded_neighbours_Å": {"O70": "H92 0.96, Si72 1.63", "Si79": "F99 1.56, F97 1.56, F95 1.56, F94 1.57", "O91": "H100 0.96, Si72 1.62", "H92": "O70 0.96", "F99": "Si79 1.56", "H100": "O91 0.96"}, "bader_charges_e": {"O70": -1.46, "Si79": 3.3, "O91": -1.49, "H92": 0.67, "F99": -0.83, "H100": 0.68}, "gap_eV": {"r²SCAN+rVV10": 5.68, "HSE06-D3(BJ)": 6.81}, "dipole_e_Å": -0.53}, {"state": "the surface after the step", "is": "a minimum", "lengths_Å": {"O91–H100": 0.96, "O70–H92": 0.96, "O91–H92": 3.09}, "stiff_vibrations_per_cm": [3748, 3863], "bonded_neighbours_Å": {"O70": "H92 0.96, Si72 1.62", "O91": "H100 0.96, Si72 1.62", "H92": "O70 0.96", "H100": "O91 0.96"}, "bader_charges_e": {"O70": -1.47, "O91": -1.49, "H92": 0.67, "H100": 0.68}, "gap_eV": {"r²SCAN+rVV10": 5.67, "HSE06-D3(BJ)": 6.78}, "band_edges_from_the_vacuum_eV": {"r²SCAN+rVV10": {"highest_filled": -7.47, "lowest_empty": -1.81}, "HSE06-D3(BJ)": {"highest_filled": -8.42, "lowest_empty": -1.63}}, "dipole_e_Å": -0.42}, {"state": "the leaving gas", "is": "a molecule of SiF₄", "lengths_Å": {"Si79–F99": 1.56}, "bonded_neighbours_Å": {"Si79": "F97 1.56, F95 1.56, F94 1.56, F99 1.56", "F99": "Si79 1.56"}, "bader_charges_e": {"Si79": 3.3, "F99": -0.82}, "homo_lumo_gap_eV": {"r²SCAN+rVV10": 10.5, "HSE06-D3(BJ)": 11.51}}]}, "structures": {"about": "Positions in Å of the reacting groups and the atoms that hold them, with the vacuum along +z. The minima and saddles are r²SCAN+rVV10's. The slab is periodic in its plane, so two bonded atoms may be printed a cell apart.", "the path's start": "O70 8.70 6.07 15.67; Si72 7.57 5.54 14.73; Si79 9.36 7.64 16.04; O91 6.21 6.61 15.17; H92 6.66 7.41 15.64; F94 9.93 9.15 16.37; F95 10.02 7.70 14.55; F97 10.06 7.03 17.33; F99 7.79 8.24 16.12; H100 5.49 6.24 15.70", "the saddle": "O70 7.51 6.75 15.67; Si72 7.14 5.60 14.61; Si79 8.86 7.96 16.11; O91 5.52 6.29 14.72; H92 6.17 6.91 15.48; F94 10.04 9.06 16.45; F95 9.52 7.60 14.67; F97 9.23 7.01 17.33; F99 7.69 9.04 16.23; H100 4.78 5.78 15.09", "the path's end": "O70 7.08 6.67 15.53; Si72 6.75 5.50 14.44; Si79 8.99 8.79 16.10; O91 5.21 5.43 13.97; H92 6.79 6.50 16.43; F94 10.02 9.92 16.48; F95 9.21 8.41 14.60; F97 9.29 7.58 17.04; F99 7.56 9.34 16.37; H100 4.87 5.90 13.20"}, "notes_on_the_results": {"doubts": ["The path's start lies 1.04 eV above the adsorbed complex. No path up to it was converged, so a higher saddle may lie there.", "At the path's start F99–H100 parted already. No saddle was located for that, and one may lie higher."]}, "run_times": ["search for the lowest product with the learned potential PET-MAD and D3(BJ), 4 runs (96 to 100 atoms): 369 to 880 s each on 16 vCPUs (AMD EPYC).", "relaxations with the learned potential PET-MAD and D3(BJ) (98 atoms): 526 s on 8 vCPUs (AMD EPYC).", "search for the step's paths with the learned potential PET-MAD and D3(BJ) (100 atoms): 3,393 s on 16 vCPUs (Intel Xeon).", "starts for a second search with the learned potential PET-MAD and D3(BJ) (100 atoms): 633 s on 8 vCPUs (AMD EPYC).", "searches for saddles and their ends with a learned potential, and not DFT (100 atoms): 159 s on one shared H100.", "single points on a second search's paths with the learned potential PET-MAD and D3(BJ) (100 atoms): 238 s on 4 vCPUs (Intel Xeon).", "first guesses at the step's saddles with the learned potential PET-MAD and D3(BJ) (100 atoms): 238 s on 16 vCPUs (Intel Xeon).", "relaxations with a learned potential, and not DFT (95 atoms): 26 s on one shared H100.", "checks of the proposed structures with the learned potential PET-MAD and D3(BJ) (100 atoms): 47 s on 8 vCPUs (AMD EPYC).", "single points of a molecule or a capped cluster in HSE06-D3(BJ), ωB97M-V, r²SCAN+rVV10, in a triple-zeta basis, in PySCF, 6 runs (2 to 14 atoms): 10 to 141 s each on 8 vCPUs (AMD EPYC, Intel Xeon).", "CCSD(T) of a molecule or a capped cluster in a triple-zeta basis, with MP2 in a quadruple-zeta one, in PySCF, 3 runs (12 to 14 atoms): 303 to 1,766 s each on 16 vCPUs (AMD EPYC).", "CCSD(T) of a molecule or a capped cluster in a triple-zeta basis, with MP2 in a quadruple-zeta one, in PySCF, 3 runs (2 to 9 atoms): 10 to 53 s each on 8 vCPUs (AMD EPYC, Intel Xeon)."]}